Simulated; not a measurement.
{"formula": "SrCaZn2F8", "space_group": "I-4", "property": "second-order optical susceptibility", "method": {"name": "r²SCAN perturbation theory to third order, for the electrons at low frequency with the ions held", "program": "The DFT code, with our own scripts for the figures over directions", "known_error": "In our tests on 17 crystals with gaps over 1.5 eV in r²SCAN, a main entry was typically 15% from the one measured with infrared light and at worst 3 times it, in NaNO₂, and small entries were far rougher."}, "notes": ["The response has local fields but no excitons, and keeps r²SCAN's own gap, which is about 5.9 eV on its k-mesh, though a mesh can miss the band edges.", "d is half of χ⁽²⁾, in Voigt's notation with x, y and z along a, b and c. Symmetry, and Kleinman's at low frequency, gives the entries that aren't listed, and all change sign in the inverted crystal.", "A powder's d is Kurtz and Perry's root mean square over orientations, which ignores phase matching. The largest d is a size, without its sign.", "Miller's ratio is the powder's d over the cube of the mean linear susceptibility.", "The remaining notes are on the crystal's structure and ground state.", "The gap of a halide in r²SCAN is typically 25 to 35% too narrow, by our tests."], "values": {"powder_d_pm_per_V": 0.02, "largest_d_with_pump_and_harmonic_polarised_alike_pm_per_V": 0.03, "light_polarised_for_that_d": "at θ = 55° from z and φ = −7° from x", "d_pm_per_V": {"d31": -0.02, "d14": 0.01}, "refractive_indices_for_light_polarised": {"across c": 1.501, "along c": 1.494}, "miller_ratio_pm_per_V": 0.011}, "structure": {"cell": {"a": 5.352, "c": 11.311}, "sites": [["Sr", "2a", 0, 0, 0], ["Ca", "2c", 0, 0.5, 0.25], ["Zn", "2b", 0, 0, 0.5], ["Zn", "2d", 0, 0.5, 0.75], ["F", "8g", 0.1619, 0.258, 0.4096], ["F", "8g", 0.1804, 0.756, 0.8332]], "relaxed_in": "r²SCAN", "starting_structure": "a calculated one from the Alexandria database"}, "ground_state": {"method": "r²SCAN", "program": "dft", "energy_above_hull_meV_per_atom": 20, "magnetic_order": "none"}, "run_times": {"this_property": ["r²SCAN DFPT Raman tensors and χ⁽²⁾ with their ground state (12 atoms, 3×3×3 k-mesh, 4×4×4 k-mesh for the density and further k-points of its own for the field's response): 34 s on 16 vCPUs (Intel Xeon)."]}}